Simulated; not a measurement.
{"formula": "K2TbYSe4", "space_group": "P2/m", "property": "electric field gradients and quadrupole couplings", "method": {"name": "r²SCAN+rVV10", "program": "our DFT code", "known_error": "In our tests on 74 crystals, 83 quadrupole couplings of various elements lay typically 10% from the measured ones, and within 25% four times in five, though small ones can be far off."}, "notes": ["The gradients are for atoms at rest. Vzz is the tensor's principal value of largest size. A coupling is the size of eQVzz/h, for the isotope's tabulated quadrupole moment Q (Stone, IAEA, INDC(NDS)-0833, 2021). A site's number counts its element's sites in the structure's order.", "Any hyperfine field from the 4f moments of Tb is left out.", "The remaining notes are on the crystal's structure and ground state.", "Tb is calculated as trivalent, with its 4f electrons held in the core, so their moment and levels are left out. Its PAW file is pslibrary's, regenerated with an added f projector that was set by agreement with VASP.", "The gap in r²SCAN+rVV10 is usually too narrow, but the 4f levels that are left out, above all Pr's and Tb's, can really lie inside a wide gap, and make the real one narrower still."], "values": {"sites": {"K1": {"Vzz_1e21_V_per_m2": -1.41, "asymmetry": 0.0, "Vzz_axis": "at 47° to its shortest bond (to Se)", "isotope": "39K", "quadrupole_coupling_size_MHz": 2.06, "highest_NQR_line_MHz": 1.03}, "K2": {"Vzz_1e21_V_per_m2": -1.44, "asymmetry": 0.01, "Vzz_axis": "at 48° to its shortest bond (to Se)", "isotope": "39K", "quadrupole_coupling_size_MHz": 2.09, "highest_NQR_line_MHz": 1.05}, "Tb": {"Vzz_1e21_V_per_m2": null}, "Y": {"Vzz_1e21_V_per_m2": 1.06, "asymmetry": 0.03}, "Se1": {"Vzz_1e21_V_per_m2": 0.51, "asymmetry": 0.02}, "Se2": {"Vzz_1e21_V_per_m2": -0.5, "asymmetry": 0.31}}}, "structure": {"cell": {"a": 7.244, "b": 4.18, "c": 7.932, "beta": 107.73}, "sites": [["K", "1a", 0, 0, 0], ["K", "1e", 0.5, 0.5, 0], ["Tb", "1f", 0, 0.5, 0.5], ["Y", "1g", 0.5, 0, 0.5], ["Se", "2m", 0.2367, 0, 0.7084], ["Se", "2n", 0.2643, 0.5, 0.2918]], "relaxed_in": "r²SCAN+rVV10", "starting_structure": "a calculated one from the Alexandria database"}, "ground_state": {"method": "r²SCAN+rVV10", "program": "our DFT code", "energy_above_hull_meV_per_atom": 0, "magnetic_order_without_4f_moments": "none"}, "notes_on_the_results": {"notes": ["In 10²¹ V/m², Vzz comes out as +2.26 (asymmetry 0.06) at Tb. That isn't given as a value, since the 4f electrons are frozen as a round shell, which leaves out their own gradient."]}, "run_times": {"this_property": ["Our DFT code, r²SCAN+rVV10 single point with electric field gradients (8 atoms, 168 k-points): 26 s on 4 vCPUs (Intel Xeon)."]}}